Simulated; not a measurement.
{"material": "amorphous SiO₂/largely crystalline HfO₂ with an oxide layer of Tm, at 10.9×10¹⁴ cations/cm²", "family": "thinner and thicker dipole layers between amorphous silica and largely crystalline hafnia", "design": {"dopant": "Tm", "codopant": null, "share": 50, "cations": 12}, "added_cations_1e14_per_cm2": {"Tm": 10.88}, "method": "Learned potentials made this structure. NEP89 quenched the two films, and PET-MAD relaxed them, and then, with every mass set to 25 u, melted the middle of the stack at 5000 K, held it at 3200 K for 4.5 ps, cooled it to 1400 K in 9 ps and then to 100 K, and relaxed it. r²SCAN in our DFT code at 500 eV (PAW, Γ point, dipole correction) then relaxed it for up to 12 steps, towards 0.12 eV/Å. Atoms tagged 0 stayed where the potentials put them, and those tagged 2 moved as one body. The undoped stacks' and crystalline oxides' values were calculated beforehand in our DFT code, with the same PAW files. A threshold shift is the vacuum step of a blank, which is the same stack with a layer of HfO₂, less this stack's. The learned potential is poor for open 4f shells, so it melted Lu in place of Tm, and only the DFT relaxation tells the two apart. There Tm is trivalent, with its 4f electrons held in the core, so their levels are left out of the gap. The blank's layer has as many cations as this one. What HSE06 adds to the blank is taken from a blank with eight. No cell was tested for whether bonds still join the silica to the hafnia.", "check_against_measurements": "At this dose the method failed its check. With La, Al and Y, mean shifts from the blank were 0.37 V off, where predicting no shift gives 0.29, though the three came out in the measured order. From the stack with no layer, which wasn't the check's zero, they were 0.20 V off. The measured values were interpolated or scaled from other doses, and the other elements and quantities are unchecked at this one. No measured shift was compared for Tm.", "limits": "There is no silicon channel, gate metal or fixed charge, and the layer was put at the interface by hand. The potentials have no explicit long-range electrostatics. PET-MAD's energies favour large dipoles more than r²SCAN's do, so it probably exaggerates differences between layers. The slab's free faces can set its gap. The melt's height is fixed by an assumed volume for each oxide, which the added thickness mostly repeats.", "note": "This is one small glass. Its step scatters from glass to glass by 0.6 to 1.2 V, depending on the layer, so only the mean of many is a prediction. A state's shares are as our DFT code divides it among the atoms, and another division would give other shares.", "caution": "Some of these results are doubtful; see the notes after them.", "zero_of_the_shifts": "The blank only adds HfO₂ to HfO₂, which should shift nothing, yet its vacuum step lies 0.41 ± 0.05 V from that of the stack with no layer, for an unknown cause. So the zero of these shifts is unsure by about that much, and those from the blank were mostly more negative than the measured ones. This layer's mean shift is negative from the blank and positive from the stack with no layer, so the calculation doesn't show which way it moves a threshold.", "threshold_shift_of_all_cells_V": {"mean": -0.392, "standard_error": 0.08, "cells": 128, "mean_from_the_stack_with_no_layer": 0.018}, "r2SCAN": {"vacuum_step_hafnia_less_silica_eV": -2.189, "slab_gap_eV": 3.471, "highest_filled_state_shares": {"O": 0.94, "Si": 0.01, "Hf": 0.0, "Tm": 0.05}, "lowest_empty_state_shares": {"O": 0.39, "Si": 0.0, "Hf": 0.6, "Tm": 0.0}, "threshold_shift_V": 0.721, "largest_force_left_eV_per_angstrom": 0.326, "dopants": {"Tm": {"effective_coordination_number": 5.15, "oxygen_bond_angstrom": 2.207, "share_of_its_oxygens_on_Si": 0.33, "share_of_its_oxygens_on_Hf": 0.48}}, "Si_O_Si_bridges": 42, "oxygens_on_one_Si": 12, "O_O_bonds": 0}, "structure_from_the_learned_potentials": {"cell_angstrom": [10.5, 10.5, 30.0], "elements": "O O Si O O O O O O O Si O O O Si Si O O Si Si O O Si Si O O Si O Si Si O Si Si Si Si Si O Si Si O Si O Si O O O O O Si O O O O O O Si O O O O O O O Si O O Si O O O O O O Hf Hf Hf O O O Hf O O O O O Hf O O O Hf Hf Hf O O O Hf O O O O O Hf O O O O O O O Hf O O O O Hf O Hf O O Hf Hf O O O Hf O O O O O Hf O Hf Hf Hf Hf O Hf O O O Hf O Hf Tm Tm O O O O Tm O O Tm O Tm Tm O O O O O O O O Tm Tm O O Tm Tm Tm O Tm", "tags": "101000101101001011110110100000111000111111111010111100001000001000010111221122212111221111121222212112122121221211111212211122222221111211122221111111111111111111111111111111", "positions_angstrom": [[8.482, 8.58, 9.931], [10.096, 2.97, 5.949], [0.81, 10.374, 11.399], [10.276, 7.886, 8.072], [8.275, 9.634, 7.428], [0.673, 5.413, 7.19], [8.086, 4.981, 10.26], [6.567, 9.819, 5.284], [1.144, 6.338, 9.639], [0.478, 1.407, 11.724], [7.968, 6.648, 6.298], [7.358, 0.981, 17.96], [10.433, 0.871, 7.493], [6.603, 4.826, 8.29], [6.383, 2.272, 17.766], [10.237, 1.318, 5.938], [1.556, 8.983, 15.176], [8.593, 2.161, 12.638], [7.566, 1.612, 11.474], [2.262, 5.576, 10.55], [8.426, 7.992, 5.442], [3.642, 2.277, 10.958], [4.868, 3.077, 11.743], [3.906, 7.888, 7.848], [3.528, 6.54, 10.838], [9.047, 0.356, 5.314], [1.273, 0.52, 8.324], [5.052, 3.951, 6.468], [8.095, 9.594, 5.816], [8.754, 8.41, 8.38], [4.218, 3.53, 13.133], [4.716, 7.597, 10.591], [3.093, 2.758, 9.498], [2.573, 0.771, 5.784], [4.541, 2.48, 6.919], [5.128, 10.182, 5.949], [1.93, 10.034, 12.628], [10.145, 2.673, 12.333], [8.509, 9.116, 11.466], [7.944, 8.2, 12.632], [6.523, 5.201, 9.895], [0.381, 0.719, 14.727], [1.681, 10.372, 14.291], [2.738, 4.32, 9.6], [1.763, 5.148, 11.989], [2.347, 10.496, 7.22], [6.022, 1.912, 11.934], [4.578, 6.407, 7.699], [8.974, 3.677, 9.861], [10.101, 3.636, 11.013], [6.046, 6.702, 10.237], [7.996, 2.37, 10.09], [7.896, 7.128, 7.867], [5.435, 1.147, 6.631], [3.135, 2.264, 6.123], [9.962, 4.317, 6.911], [7.726, 0.038, 11.319], [4.354, 2.448, 8.525], [2.32, 7.533, 7.609], [6.473, 6.124, 5.94], [8.878, 5.3, 6.188], [1.109, 0.936, 5.104], [4.23, 8.475, 9.3], [0.96, 6.769, 8.084], [9.624, 3.639, 8.358], [4.681, 8.892, 6.834], [5.628, 5.337, 7.091], [1.828, 1.945, 8.919], [3.78, 10.468, 5.025], [10.094, 9.404, 11.765], [4.962, 8.633, 11.76], [1.14, 10.186, 9.77], [5.825, 5.602, 22.965], [7.08, 2.1, 24.546], [8.874, 4.014, 19.33], [6.183, 2.1, 20.972], [8.548, 5.604, 23.151], [5.826, 2.101, 22.964], [5.788, 0.351, 24.921], [0.914, 5.538, 20.854], [5.786, 7.357, 24.92], [9.697, 2.105, 19.465], [1.995, 3.769, 21.049], [2.446, 5.651, 15.255], [0.533, 3.853, 24.912], [9.664, 7.353, 23.439], [9.95, 3.879, 17.47], [10.018, 8.823, 19.1], [7.285, 0.458, 20.694], [10.43, 2.003, 16.242], [8.893, 0.177, 19.199], [7.082, 9.099, 24.546], [7.281, 7.37, 21.199], [3.3, 2.103, 23.16], [5.829, 9.098, 22.962], [9.663, 3.852, 23.438], [0.534, 0.352, 24.913], [4.784, 7.339, 21.325], [8.55, 9.102, 23.152], [4.738, 3.798, 21.261], [7.438, 8.94, 19.123], [4.412, 7.355, 23.45], [4.713, 7.438, 17.271], [8.23, 7.351, 24.969], [2.975, 3.853, 24.972], [9.935, 7.412, 21.339], [5.787, 3.855, 24.921], [9.95, 3.911, 21.227], [8.228, 3.853, 24.964], [1.825, 9.101, 24.546], [9.992, 6.472, 16.388], [0.533, 7.352, 24.913], [1.941, 0.405, 21.118], [9.918, 0.158, 21.099], [6.062, 5.673, 20.869], [7.286, 3.762, 20.671], [0.829, 2.093, 20.82], [0.576, 5.597, 22.956], [7.393, 5.862, 19.092], [1.826, 5.6, 24.545], [7.082, 5.603, 24.546], [9.986, 5.738, 19.378], [4.726, 0.447, 21.263], [2.438, 2.07, 19.169], [9.663, 0.353, 23.44], [3.298, 9.105, 23.16], [2.974, 0.353, 24.975], [3.299, 5.604, 23.159], [0.573, 2.1, 22.958], [8.229, 0.351, 24.968], [4.414, 0.353, 23.451], [1.896, 7.363, 17.425], [3.422, 0.273, 19.571], [0.866, 9.078, 20.826], [6.133, 9.098, 20.896], [4.415, 3.855, 23.449], [4.107, 3.907, 17.471], [3.521, 3.837, 19.49], [1.937, 7.285, 20.906], [0.575, 9.098, 22.958], [8.546, 2.102, 23.152], [1.827, 2.102, 24.544], [2.972, 7.353, 24.973], [8.666, 7.338, 19.743], [3.573, 1.961, 16.418], [0.214, 8.491, 16.894], [1.681, 2.989, 16.172], [10.022, 0.343, 17.383], [4.034, 0.239, 17.582], [4.674, 8.484, 14.508], [3.311, 7.37, 19.202], [7.216, 3.683, 17.769], [5.341, 2.234, 19.082], [4.541, 10.114, 13.112], [6.422, 10.419, 13.855], [5.7, 5.489, 17.392], [8.611, 4.814, 15.981], [3.091, 0.648, 14.631], [5.788, 1.973, 16.275], [0.306, 3.336, 13.626], [2.168, 9.285, 19.248], [8.709, 2.616, 15.498], [4.744, 5.591, 19.382], [4.794, 9.119, 19.447], [6.932, 6.029, 15.708], [3.173, 7.572, 15.641], [5.782, 9.326, 17.516], [2.144, 5.284, 19.078], [7.388, 9.316, 16.081], [7.439, 0.84, 15.325], [6.781, 8.158, 14.376], [1.247, 5.244, 17.041], [5.562, 4.201, 10.779], [2.266, 4.225, 13.701]]}, "structure_after_r2SCAN": {"cell_angstrom": [10.5, 10.5, 30.0], "elements": "O O Si O O O O O O O Si O O O Si Si O O Si Si O O Si Si O O Si O Si Si O Si Si Si Si Si O Si Si O Si O Si O O O O O Si O O O O O O Si O O O O O O O Si O O Si O O O O O O Hf Hf Hf O O O Hf O O O O O Hf O O O Hf Hf Hf O O O Hf O O O O O Hf O O O O O O O Hf O O O O Hf O Hf O O Hf Hf O O O Hf O O O O O Hf O Hf Hf Hf Hf O Hf O O O Hf O Hf Tm Tm O O O O Tm O O Tm O Tm Tm O O O O O O O O Tm Tm O O Tm Tm Tm O Tm", "tags": "101000101101001011110110100000111000111111111010111100001000001000010111221122212111221111121222212112122121221211111212211122222221111211122221111111111111111111111111111111", "positions_angstrom": [[8.625, 8.618, 9.911], [10.096, 2.97, 5.949], [0.85, 10.481, 11.337], [10.276, 7.886, 8.072], [8.275, 9.634, 7.428], [0.673, 5.413, 7.19], [8.074, 4.927, 10.271], [6.567, 9.819, 5.284], [1.137, 6.323, 9.639], [0.748, 1.546, 11.776], [7.968, 6.648, 6.298], [7.848, 0.562, 17.44], [10.433, 0.871, 7.493], [6.603, 4.826, 8.29], [6.921, 1.895, 17.223], [10.237, 1.318, 5.938], [2.078, 8.833, 14.739], [8.697, 1.995, 12.484], [7.603, 1.493, 11.368], [2.278, 5.511, 10.464], [8.426, 7.992, 5.442], [3.641, 2.384, 10.978], [4.948, 2.991, 11.766], [3.906, 7.888, 7.848], [3.503, 6.498, 10.844], [9.047, 0.356, 5.314], [1.273, 0.52, 8.324], [5.052, 3.951, 6.468], [8.095, 9.594, 5.816], [8.754, 8.41, 8.38], [4.448, 3.301, 13.259], [4.707, 7.526, 10.594], [3.102, 2.783, 9.479], [2.573, 0.771, 5.784], [4.541, 2.48, 6.919], [5.128, 10.182, 5.949], [2.039, 9.926, 12.303], [10.184, 2.689, 12.226], [8.567, 9.121, 11.42], [8.249, 7.89, 12.36], [6.521, 5.158, 9.899], [0.988, 0.686, 14.523], [2.158, 10.262, 13.924], [2.792, 4.354, 9.423], [1.853, 4.861, 11.836], [2.347, 10.496, 7.22], [6.062, 1.763, 11.906], [4.578, 6.407, 7.699], [8.937, 3.637, 9.811], [10.102, 3.593, 10.902], [6.034, 6.648, 10.217], [7.981, 2.296, 10.01], [7.896, 7.128, 7.867], [5.435, 1.147, 6.631], [3.135, 2.264, 6.123], [9.962, 4.317, 6.911], [7.525, -0.103, 11.203], [4.354, 2.448, 8.525], [2.32, 7.533, 7.609], [6.473, 6.124, 5.94], [8.878, 5.3, 6.188], [1.109, 0.936, 5.104], [4.249, 8.449, 9.324], [0.96, 6.769, 8.084], [9.624, 3.639, 8.358], [4.681, 8.892, 6.834], [5.628, 5.337, 7.091], [1.846, 1.925, 8.956], [3.78, 10.468, 5.025], [9.993, 9.778, 11.828], [5.016, 8.422, 11.869], [1.041, 10.191, 9.726], [6.445, 5.324, 22.37], [7.7, 1.822, 23.952], [9.447, 3.786, 18.733], [6.771, 1.819, 20.392], [9.168, 5.326, 22.557], [6.446, 1.823, 22.369], [6.408, 0.073, 24.326], [1.542, 5.281, 20.278], [6.406, 7.079, 24.326], [10.424, 1.825, 18.589], [2.605, 3.509, 20.494], [2.964, 5.462, 14.83], [1.153, 3.575, 24.318], [10.284, 7.075, 22.844], [10.492, 3.787, 16.925], [10.657, 8.547, 18.58], [7.907, 0.218, 20.162], [11.012, 1.82, 16.253], [9.441, -0.173, 18.679], [7.702, 8.821, 23.952], [7.886, 7.047, 20.65], [3.92, 1.825, 22.566], [6.448, 8.82, 22.368], [10.282, 3.574, 22.844], [1.154, 0.074, 24.319], [5.386, 7.101, 20.694], [9.17, 8.824, 22.558], [5.329, 3.491, 20.696], [8.104, 8.667, 18.697], [5.032, 7.077, 22.856], [5.257, 7.048, 16.778], [8.849, 7.073, 24.374], [3.594, 3.575, 24.378], [10.552, 7.13, 20.778], [6.406, 3.577, 24.327], [10.549, 3.581, 20.584], [8.847, 3.575, 24.37], [2.445, 8.823, 23.951], [10.55, 6.221, 15.745], [1.152, 7.074, 24.319], [2.562, 0.166, 20.532], [10.543, -0.033, 20.501], [6.722, 5.356, 20.295], [7.888, 3.479, 20.15], [1.45, 1.828, 20.186], [1.196, 5.319, 22.362], [8.059, 5.537, 18.542], [2.446, 5.322, 23.95], [7.701, 5.325, 23.951], [10.642, 5.49, 18.795], [5.337, 0.144, 20.693], [2.962, 1.838, 18.591], [10.283, 0.075, 22.846], [3.918, 8.827, 22.566], [3.594, 0.075, 24.381], [3.918, 5.326, 22.564], [1.193, 1.822, 22.364], [8.849, 0.073, 24.373], [5.034, 0.075, 22.857], [2.406, 7.19, 16.907], [4.041, 0.047, 18.963], [1.511, 8.819, 20.24], [6.724, 8.814, 20.286], [5.034, 3.577, 22.854], [4.752, 3.623, 16.938], [4.129, 3.569, 18.937], [2.542, 7.023, 20.367], [1.195, 8.82, 22.364], [9.166, 1.824, 22.557], [2.447, 1.824, 23.95], [3.592, 7.075, 24.379], [9.287, 7.06, 19.21], [4.19, 1.84, 15.75], [0.615, 8.231, 16.294], [2.205, 2.875, 15.692], [10.375, -0.098, 16.785], [4.475, 0.063, 16.954], [5.421, 8.591, 14.674], [3.975, 7.1, 18.677], [7.743, 3.285, 17.378], [5.852, 1.842, 18.541], [5.409, 10.107, 12.986], [7.314, 10.045, 13.708], [6.348, 5.135, 16.841], [9.368, 4.475, 15.131], [3.64, 0.457, 14.082], [6.399, 1.597, 15.723], [0.104, 3.574, 13.511], [2.844, 9.008, 18.731], [9.343, 2.214, 15.375], [5.404, 5.266, 18.842], [5.439, 8.918, 18.774], [7.554, 5.605, 15.113], [3.672, 7.39, 15.182], [6.179, 9.091, 16.748], [2.811, 5.064, 18.556], [8.223, 8.697, 15.834], [8.47, 0.304, 15.168], [7.368, 7.664, 14.2], [1.761, 5.118, 16.612], [5.63, 4.144, 10.849], [2.398, 3.916, 13.547]]}, "notes_on_the_results": {"known_limit": "Where our DFT code holds a lanthanide's 4f shell in the core, it uses pslibrary's PAW files with an added f projector. That projector was set by agreement with VASP, so a repeat in VASP isn't wholly independent. "}, "run_times": ["melt and quench of 2 cells with the learned potential PET-MAD, 64 runs (174 atoms): 3,238 to 5,021 s each on 4 vCPUs (AMD EPYC).", "r²SCAN relaxation in our DFT code, 128 runs (174 atoms): 156 to 1,093 s each on 16 vCPUs (AMD EPYC, Intel Xeon).", "HSE06 single point in our DFT code, 4 runs (174 atoms): 609 to 1,750 s each on 16 vCPUs (AMD EPYC, Intel Xeon)."]}